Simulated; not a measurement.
{"fragment": "Zn(C2H5)2Cl", "formula": "ZnC4H10Cl", "face": "Cu(111)", "about": "Part of a network of reactions for the thermal atomic layer deposition of Cu on itself. The slab was cut from the crystal at rev-vdW-DF2's lattice (a = 3.608 Å), and is 6.2 Å thick, with its lowest 50% of atoms held. In rev-vdW-DF2's tests of this slab with Cl, CO and an adatom, a finer k-mesh than the energies' moved an energy of adsorption by up to 0.02 eV (1.4%), a wider cell (where the site was the same) by 0.03 eV (2.2%), and more held layers by 0.04 eV (3.0%), where the percentages are of those energies' mean size.", "method": "Plane-wave PAW DFT. rev-vdW-DF2 made the structures and vibrations, from starts that learned potentials proposed, and r²SCAN+rVV10, optB88-vdW and RPBE are single points on those structures. optB88-vdW is close kin to rev-vdW-DF2, so their agreement shows little, and RPBE has no dispersion, so it binds large fragments too weakly. A star marks what is adsorbed. Each fragment is alone in its cell on a clean face, where a film that grows is crowded and rough. Energies are electronic, with no zero-point energy unless they say so. The slab is Cu64, with its lowest 32 atoms held, in a cell of 0.90 nm² by 27.5 Å, with a dipole correction. Its k-mesh is 2×2 shifted for structures and 4×4 shifted for energies, which are extrapolated from a Gaussian smearing of 0.2 eV. Each energy had a search for lower electronic states. rev-vdW-DF2's also tested for a magnet, and the other methods have spin only where it found one. Free molecules and solids were relaxed in rev-vdW-DF2 too, in cells and meshes of their own, and each method has one cutoff for them and the slab. Atoms count as bonded within 1.22 times the sum of their covalent radii plus 0.1 Å, and hollows of different stacking aren't told apart. Wavenumbers are with the slab held still, so by the reduced mass the stretch of a bond to one of its atoms is too low, by up to about half where that atom is much the lighter.", "search": "The learned potential PET-MAD relaxed 112 starts, which were made by docking it at random sites. It then tried 96 changes to the lowest. Another learned potential relaxed 144 more starts. DFT relaxed 6 of the proposed structures.", "known_errors": ["Against 9 binding energies of H, O and small molecules on Ru, Rh and Ir, derived from measurements, the mean absolute error was 0.33 eV (29% of the mean size) in rev-vdW-DF2, 0.49 (43%) in r²SCAN+rVV10, 0.33 (29%) in optB88-vdW and 0.29 (25%) in RPBE. In rev-vdW-DF2, all of them were too strong. RPBE's error is mostly that of NH₃ and two alkanes, which it binds too weakly or not at all. In rev-vdW-DF2, 7 differences between them of over 0.2 eV (0.61 on average) were 25% off, and 100% had the right sign. So rev-vdW-DF2 missed our pass mark (0.2 eV and 25%, with differences under 50% off and 85% right in sign). Trends between faces are barely tested. No measured case had a halogen, a precursor or a large ligand, or was on Mo or a compound.", "In all 26 whole reactions that were checked against tabulated enthalpies (of metal halides, carbonyls and RuO₄), all four methods put the way from the gaseous precursor to the film too far uphill, by a mean 1.6 to 1.9 eV a molecule (47% to 57% of the mean size). Their spread doesn't show this error, and how it's shared among the steps is unknown.", "A random 75 early fragments were searched again, about three times as hard and from another seed. In rev-vdW-DF2 that found a state over 0.1 eV lower (3% of a mean formation energy) in 6 of them, by at most 0.8 eV. The larger ones among them had had about 50 to 65 starts on PET-MAD, where later ones have 112."], "first_starts_that_became_something_else_on_PET-MAD": {"Zn(C2H5)2* + Cl*": 101, "Zn(C2H5)* + C2H5* + Cl*": 9}, "outcome": "No minimum was found in which it stays whole. In rev-vdW-DF2 the lowest of its starts relaxed to Zn(C2H5)* + C2H5* + Cl*.", "doubts": ["Some of these results are doubtful; see the notes after them."], "notes_on_the_results": {"doubts": ["It has a pose in rev-vdW-DF2 that counts as broken, though its Zn–C distance is only 2.67 Å, so whether it stays whole depends on where a bond is taken to end."]}, "run_times": ["a search for a fragment's poses with the learned potential PET-MAD (80 atoms): 1,635 s on 16 vCPUs (Intel Xeon).", "relaxations with a learned potential, and not DFT (80 atoms): 22 s on one shared H100.", "rev-vdW-DF2 relaxation of a slab, 7 runs (64 to 80 atoms): 33 to 1,198 s each on 16 vCPUs (AMD EPYC, Intel Xeon).", "rev-vdW-DF2 single point on a slab, with a search for lower electronic states, 2 runs (64 atoms): 21 to 641 s each on 16 vCPUs (AMD EPYC).", "r²SCAN+rVV10 single point on a slab, with a search for lower electronic states (64 atoms): 349 s on 16 vCPUs (Intel Xeon).", "optB88-vdW single point on a slab, with a search for lower electronic states (64 atoms): 155 s on 16 vCPUs (Intel Xeon).", "RPBE single point on a slab, with a search for lower electronic states (64 atoms): 87 s on 16 vCPUs (Intel Xeon)."]}